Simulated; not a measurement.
{"formula": "KAgMg2Cl6", "space_group": "C2/c", "property": "relaxed structure and formation energy", "method": {"name": "r²SCAN+rVV10", "program": "dft"}, "notes": ["The hull is built from a list of measured and predicted phases of these elements, in the same method. Most of those were relaxed by a learned potential and then loosely by DFT, which in a few left the potential's cell as it was.", "In our tests the cohesive energies of 22 transition metals missed by 0.4 eV per atom on average, and a compound carries its elements' errors in proportion.", "A label such as Cl1 counts that element's sites, in the structure's order.", "The formation energy is relative to bcc K, fcc Ag, hcp Mg and Cl₂ molecules.", "Our list of phases has no other structure of this formula, so none was compared.", "r²SCAN+rVV10 puts Cu's and Ag's filled d levels too high, so such a compound's gap is typically 1 to 2 eV too narrow, and can close."], "structure": {"cell": {"a": 13.377, "b": 11.997, "c": 7.374, "beta": 109.84}, "sites": [["K", "4e", 0, 0.1258, 0.25], ["Ag", "4e", 0, 0.7716, 0.25], ["Mg", "8f", 0.1869, 0.429, 0.2147], ["Cl", "8f", 0.1357, 0.2561, 0.0714], ["Cl", "8f", 0.1291, 0.0676, 0.6635], ["Cl", "8f", 0.1215, 0.4294, 0.4792]], "relaxed_in": "r²SCAN+rVV10", "before_relaxation": {"source": "a calculated one from the Alexandria database", "space_group": "C2/c", "cell": {"a": 13.594, "b": 13.345, "c": 7.466, "beta": 110.08}, "sites": [["K", "4e", 0, 0.1089, 0.25], ["Ag", "4e", 0, 0.7663, 0.25], ["Mg", "8f", 0.1887, 0.4227, 0.2012], ["Cl", "8f", 0.1209, 0.2642, 0.0831], ["Cl", "8f", 0.1278, 0.0793, 0.6811], ["Cl", "8f", 0.1299, 0.45, 0.4658]]}}, "values": {"formation_energy_eV_per_atom": -1.841, "energy_above_hull_meV_per_atom": 108, "cohesive_energy_eV_per_atom": 3.4, "band_gap_eV": 3.83, "gap_is_direct": true, "least_direct_gap_eV": 3.83, "density_g_per_cm3": 2.44, "volume_Å3_per_atom": 27.83, "magnetic_order": "none", "dimensions_of_bonding": 3, "is_polar": false, "nearest_neighbours_Å": {"Mg–Cl": 2.32, "Ag–Cl": 2.47, "K–Cl": 3.02}, "neighbours": {"K": "6 Cl (2 at 3.02, 2 at 3.03 and 2 at 3.09 Å) [KCl₆ octahedron, angles 78 to 118°]", "Ag": "4 Cl (2 at 2.47 and 2 at 2.80 Å, the nearest two 165° apart) [AgCl₄, with angles of 90, 93, 101 and 165°]", "Mg": "4 Cl (2 at 2.32, 1 at 2.37 and 1 at 2.39 Å) [MgCl₄ tetrahedron, angles 104 to 117°]", "Cl1": "1 Mg at 2.32 Å, 1 Ag at 2.47 Å and 1 K at 3.02 Å", "Cl2": "1 Mg at 2.32 Å, 1 Ag at 2.80 Å and 2 K at 3.03 and 3.09 Å", "Cl3": "2 Mg at 2.37 and 2.39 Å (117° apart)"}, "shortest_distances_of_other_pairs_Å": {"K–Ag": 3.89}, "lowest_mixture_of_other_formulas": [{"formula": "KMgCl3", "space_group": "Pnma", "share_of_atoms": 0.5, "formation_energy_eV_per_atom": -2.292, "structure_is_from": "Alexandria"}, {"formula": "MgCl2", "space_group": "R-3m", "share_of_atoms": 0.3, "formation_energy_eV_per_atom": -2.229, "structure_is_from": "the Materials Project"}, {"formula": "AgCl", "space_group": "Fm-3m", "share_of_atoms": 0.2, "formation_energy_eV_per_atom": -0.673, "structure_is_from": "the Materials Project"}], "energy_above_that_mixture_meV_per_atom": 108}, "notes_on_the_results": {"notes": ["DFT reaches this structure both by itself and after a learned potential has taken the relaxation's first steps. No distortion of lower symmetry was looked for, except any that an order of spins or orbitals brings, so the crystal may be unstable against one.", "Through its 4 Cl, Ag shares corners with 4 Mg. Through its 4 Cl, Mg shares corners with 2 Ag and 2 Mg (Mg–Cl–Mg 117°). That count leaves out K.", "No moments survive from a start with parallel spins.", "The band gap is direct, at Γ."], "on_the_method": {"known_error": "On compounds with a large volume per atom in our tests, it missed measured formation enthalpies by 0.06 eV per atom and volumes by 1.7% on average. Its competing phases and elements may have used any of our builds. Put on one zero, their energies agreed within 0.13 meV per atom in nine of ten, but about one magnetic run in fifty ended in another state."}}, "run_times": {"relaxation_and_ground_state": ["The learned potential PET-MAD, first guess at the structure, which DFT may not use (20 atoms): 14 s on 4 vCPUs (Intel Xeon).", "r²SCAN+rVV10 single point, 3 runs (20 atoms): from 8 s (18 k-points, spin-polarised) to 12 s (75 k-points) on 16 vCPUs (Intel Xeon), summing to 31 s.", "r²SCAN+rVV10 relaxation, 5 runs (20 atoms): from 7 s (18 k-points, 2 steps) to 21 s (18 k-points, 8 steps) on 16 vCPUs (Intel Xeon), summing to 76 s.", "r²SCAN+rVV10 single point with band energies (20 atoms, 18 k-points, bands at 34 k-points): 12 s on 16 vCPUs (Intel Xeon).", "r²SCAN+rVV10 single point with band energies (20 atoms, 18 k-points, bands at 5 k-points): 26 s on 4 vCPUs (Intel Xeon).", "Together these used 34 vCPU-minutes."]}}